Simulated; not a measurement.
{"formula": "Zr6Ru7Ga16", "space_group": "Fm-3m", "property": "electron–phonon coupling and superconductivity", "method": {"name": "An attempt at harmonic phonons and their coupling to the electrons by linear response in r²SCAN, without spin–orbit coupling", "program": "dft", "known_error": "In our tests, several metals that have been made had an imaginary phonon in PBEsol, and of the 48 that didn't, three had one in r²SCAN."}, "values": {"electron_phonon_coupling_lambda": null, "superconducting_temperature_K": null}, "structure": {"cell": {"a": 12.322}, "sites": [["Zr", "24e", 0.2833, 0, 0], ["Ru", "4a", 0, 0, 0], ["Ru", "24d", 0, 0.25, 0.25], ["Ga", "32f", 0.1238, 0.1238, 0.1238], ["Ga", "32f", 0.3445, 0.3445, 0.3445]], "relaxed_in": "r²SCAN", "starting_structure": "a calculated one from the Materials Project"}, "ground_state": {"method": "r²SCAN", "program": "dft", "energy_above_hull_meV_per_atom": 64, "magnetic_order": "none"}, "notes_on_the_results": {"notes": ["No value is given. In r²SCAN it has an imaginary harmonic phonon, of 5.7i meV at q = (1, 0, 0) in the reciprocal axes of the cell that is given. The crystal may distort, or be held by its atoms' own motion, or the functional may be wrong. In that phonon, Zr has 64% of the atoms' mean square displacement, Ga 21% and Ru 14%. Of the mean square motion between Zr and its nearest neighbours (Ga), 13% is along the bonds and the rest across them."]}, "run_times": {"this_property": ["r²SCAN single point (29 atoms, 3×3×3 k-mesh): 12 s on 4 vCPUs (AMD EPYC).", "r²SCAN single point (29 atoms, 6×6×6 k-mesh): 12 s on 16 vCPUs (AMD EPYC).", "r²SCAN relaxation (29 atoms, 5×5×5 k-mesh, 3 steps): 16 s on 16 vCPUs (Intel Xeon).", "r²SCAN DFPT electron–phonon coupling with its ground state, Boltzmann resistivity and Eliashberg equations, stopped early after an imaginary phonon (29 atoms, 108 k-points, 4-point q-mesh): 7.6 min on 60 vCPUs (Intel Xeon).", "Together these used 7.8 vCPU-hours."]}}